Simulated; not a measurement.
{"formula": "CaCu4In", "space_group": "F-43m", "property": "orbital make-up of the electronic states", "method": {"name": "r²SCAN, with Löwdin's projections of the states", "program": "our DFT code", "known_error": "In our tests on 61 crystals, our DFT code and VASP agreed within 0.05 eV on a centre and 1 point on a share nine times in ten, but another choice of orbitals often changes a share by 10 to 60% of itself, and typically moves a centre by 0.1 eV, or by 0.3 for an early metal's d and 0.7 for a metal's p."}, "notes": ["Our DFT code projects the states on free atoms' orbitals, made orthogonal by Löwdin's method, and our own script averages over energy, so counts and shares are approximate.", "A shell's centre is the mean energy of the middle 80% of its filled states, over all its element's atoms, and its marks are the means around their 10% and 90% points. Its count includes its share of the bonds, so a formally empty shell has one too.", "Energies are from the Fermi level, and states are counted down to −12 eV, or −17 for In 5s and In 5p. A shell may have gaps between its marks, so its centre is a mean and needn't be a level. Weight in a distant band can pull a mark far out, and the centre too.", "Densities of states are of both spins, and are converged to about 5%, except beside narrow peaks and in dips. Those at the Fermi level are averaged over about 0.1 eV, so beside a steep edge they take in its tail.", "The rest of the states lies in shells that aren't named, such as most elements' outer s, or in no orbital, as between the atoms. Most metals' empty p shells aren't projected on, so their neighbours' counts and shares take in part of that weight.", "The empty d shell of Ca is projected on for the shares, and not for the counts.", "The d shell of Ca is wide enough to take in part of the neighbours' states, so its weight at the Fermi level can be too high.", "These states are calculated without spin–orbit coupling, which would split In 5p."], "structure": {"cell": {"a": 7.185}, "sites": [["Ca", "4a", 0, 0, 0], ["Cu", "16e", 0.6242, 0.6242, 0.6242], ["In", "4c", 0.25, 0.25, 0.25]], "relaxed_in": "r²SCAN", "starting_structure": "a calculated one from the Materials Project"}, "values": {"filled_shells": {"Cu 3d": {"electrons_per_atom": 9.8, "centre_eV": -2.9, "lower_mark_eV": -3.9, "upper_mark_eV": -1.9}, "In 5s": {"electrons_per_atom": 1.4, "centre_eV": -5.73, "lower_mark_eV": -7.9, "upper_mark_eV": -1.6}, "In 5p": {"electrons_per_atom": 3.0, "centre_eV": -2.56, "lower_mark_eV": -5.6, "upper_mark_eV": -0.3}}, "states_at_the_fermi_level_per_eV_per_atom": 0.45, "mean_states_per_eV_per_atom_in_ranges_from_the_fermi_level": {"−1.5 to 0 eV": 0.41, "−0.3 to 0 eV": 0.48, "0 to 0.3 eV": 0.41, "0 to 1.5 eV": 0.14}, "shares_at_the_fermi_level_percent": {"In 5p": 38, "Cu 3d": 18, "Ca 3d": 12, "In 5s": 1, "the rest": 30}, "states_at_the_fermi_level_per_eV_per_atom_of_its_element": {"Ca 3d": 0.33, "Cu 3d": 0.12, "In 5s": 0.037, "In 5p": 1.02}}, "ground_state": {"method": "r²SCAN", "program": "our DFT code", "energy_above_hull_meV_per_atom": 22, "magnetic_order": "none"}, "notes_on_the_results": {"notes": ["Within 1.5 eV of the Fermi level the density of states, per eV and atom and averaged over about 0.1 eV, is highest (0.65) at −0.40 eV. It stays above half of that from −0.97 to +0.23 eV. Within 1.5 eV of the Fermi level it is lowest (0.030) at +0.85 eV."]}, "run_times": {"this_property": ["Our DFT code, r²SCAN single point with density of states, 2 runs (6 atoms, 9×9×9 k-mesh, 16×16×16 k-mesh for the density of states): 16 to 21 s each on 4 vCPUs (AMD EPYC).", "Of these, the runs added for the analysis of the shells used 64 vCPU-seconds.", "Of these, the runs added for the analysis of the Fermi level used 84 vCPU-seconds."]}}